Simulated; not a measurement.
{"formula": "AgInSe2", "space_group": "I-42d", "property": "the electronic and static permittivities, Born charges and optical vibrations at Γ", "method": {"name": "the dielectric response, starting from the crystal as relaxed in r²SCAN+rVV10", "program": "our DFT code", "as_run": ["Our DFT code calculated the response to a field by perturbation theory in r²SCAN, and the vibrations at Γ from displacements in r²SCAN+rVV10, for the relaxed crystal."], "in_general": "Perturbation theory gives the electronic permittivity and, except in most magnets, the Born charges. Where it can't take the ground state's functional, another stands in. Harmonic vibrations give the ions' part. Against measurements, r²SCAN's electronic permittivity was typically 5% off (HSE06's 2%), at worst 31% high or 66% low, and the top frequency 3%. Across 120 crystals, r²SCAN's static permittivity was typically 4% off below 20, and 21% above. Our DFT code gives the electrons' response and force constants. A repeat uses VASP. Our own scripts take slopes where runs give only forces or Berry phases, impose symmetry and sum rules, find the modes, and apply Gonze and Lee's formulas.", "caveats": ["In our tests r²SCAN's ε∞ was 7% above measurement in GaAs, but 29% in Cu₂O, whose band edge has d states."]}, "notes": ["Our DFT code calculated the response to a field by perturbation theory in r²SCAN, and the vibrations at Γ from displacements in r²SCAN+rVV10, for the relaxed crystal."], "caution": "Some of these results are doubtful; see the notes after them.", "values": {"electronic_permittivity": null, "static_permittivity": null, "refractive_index": null, "birefringence": null, "lowest_optical_vibration_at_Γ_in_cm⁻¹": null, "highest_vibration_at_Γ_without_the_longitudinal_shift_in_cm⁻¹": null, "highest_vibration_at_Γ_with_the_longitudinal_shift_in_cm⁻¹": null}, "structure": {"cell": {"a": 6.124, "c": 11.774}, "sites": [["Ag", "4a", 0, 0, 0], ["In", "4b", 0, 0, 0.5], ["Se", "8d", 0.2556, 0.25, 0.125]], "relaxed_in": "r²SCAN+rVV10", "starting_structure": "a measured one from the Crystallography Open Database"}, "notes_on_the_results": {"notes": ["This tool's values are printed only as calculated, and are too unsure to count as results. The response to a field didn't converge with the k-points. Our DFT code puts the error of ε∞ at 2.3.", "Electronic permittivity ε∞, with the ions held: 8.36 in the plane of a and b and 8.66 along c, with a mean of 8.46. Well below the gap and above the vibrations, the mean gives a refractive index of 2.909, and the birefringence is 0.051, with the higher index for a field along c. In r²SCAN, whose gaps are usually too narrow, the least direct gap is only 0.36 eV, so the index and the figures that follow from it may be too large. In our tests r²SCAN's ε∞ was 7% above measurement in GaAs, but 29% in Cu₂O, whose band edge has d states.", "Born charges in e, as means over directions: Ag +1.26, In +2.85, Se −2.06 (principal values −2.89, −1.82 and −1.46).", "Static permittivity, with the ions free and the cell held: 11.1 in the plane of a and b and 11.9 along c, with a mean of 11.4. Of the 2.91 that the ions add to the mean, 0.91 comes from the vibration at 199 cm⁻¹ (kinetic energy 52% Se and 47% In), 0.62 from that at 146 cm⁻¹ (67% Se and 25% Ag) and 0.45 from that at 155 cm⁻¹ (69% Se and 28% Ag). The lowest vibration that adds 0.1 or more is at 113 cm⁻¹ (57% Ag, 28% In and 15% Se), and adds 0.19. The polar vibrations' mean frequency, weighted by what each adds and taken over inverse squares, is 163 cm⁻¹. That leaves out those under 61 cm⁻¹, which together add only 0.08.", "Optical vibrations at Γ, without the longitudinal shift, in cm⁻¹: 18* (×2), 42*, 51, 61* (×2), 113* (×2), 128, 146*, 151, 155* (×2), 167, 191, 199* (×2), 205, 210*, 212* (×2). Those marked * are infrared-active. The lowest one's kinetic energy is 64% Ag and 29% Se, and the highest one's 68% Se and 32% In. With the field that a long polar wave brings, the highest frequency in any direction is 228 cm⁻¹.", "The lowest frequency is too near zero to tell whether the crystal would distort, since for such a vibration a real one under 20 cm⁻¹ can't be told from an imaginary one."], "on_the_method": {"caveats": ["This tool's values are printed only as calculated, and are too unsure to count as results.", "In r²SCAN, whose gaps are usually too narrow, the least direct gap is only 0.36 eV, so the index and the figures that follow from it may be too large.", "The lowest frequency is too near zero to tell whether the crystal would distort, since for such a vibration a real one under 20 cm⁻¹ can't be told from an imaginary one."]}}, "run_times": {"this_calculation": ["Our DFT code, r²SCAN+rVV10 finite-difference Γ-point phonons with their ground state (8 atoms, 200 k-points): 2.4 min on 16 vCPUs (AMD EPYC).", "Our DFT code, r²SCAN DFPT permittivity and Born charges with their ground state (8 atoms, 200 k-points, 800-point k-mesh for the field's response in a reduced basis): 5.4 min on 16 vCPUs (Intel Xeon).", "Our DFT code, r²SCAN DFPT permittivity and Born charges with their ground state (8 atoms, 800 k-points, 1,920-point k-mesh for the field's response in a reduced basis): 10 min on 32 vCPUs (Intel Xeon).", "Together these used 7.5 vCPU-hours."]}}